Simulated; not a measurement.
{"formula": "YbP", "space_group": "Fm-3m", "property": "relaxed structure and ground state", "method": {"name": "optB88-vdW", "program": "VASP 6.6.1", "in_general": "The crystal is relaxed with density functional theory in VASP, a plane-wave PAW code, using optB88-vdW, a nonlocal van der Waals functional, with spin. DFT starts from a learned potential's guess (PET-MAD or PET-OMat) where that lies near the starting structure, and from the starting structure too where the guess goes far. A few collinear magnetic orders are tried wherever a moment survives, and the relaxation keeps the starting symmetry unless such an order lowers it. All this is at 0 K, for perfectly ordered crystals, without zero-point energy, spin–orbit coupling or a Hubbard U. VASP gives the energies, forces and stresses, and our own optimiser moves the atoms and the cell, with the stress corrected for the finite cutoff."}, "notes": ["Yb's 4f electrons are in the valence. Functionals often place such levels poorly, and we haven't tested optB88-vdW on them."], "values": {"volume_Å3_per_atom": 22.09, "density_g_per_cm3": 7.67, "formation_energy_eV_per_atom": -1.288, "band_gap_eV": 0.0, "magnetic_order": "none"}, "structure": {"cell": {"a": 5.611}, "sites": [["Yb", "4a", 0, 0, 0], ["P", "4b", 0.5, 0.5, 0.5]], "relaxed_in": "optB88-vdW", "starting_structure": "a calculated one from the Materials Project", "before_relaxation": {"space_group": "Fm-3m", "cell": {"a": 5.8}, "sites": [["Yb", "4a", 0, 0, 0], ["P", "4b", 0.5, 0.5, 0.5]]}}, "notes_on_the_results": {"notes": ["Relaxed YbP: space group Fm-3m, 2 atoms in the primitive cell, 22.09 Å³ per atom, 7.67 g/cm³", "Neighbours: Yb has 6 P at 2.81 Å [YbP₆ octahedron]. P has 6 Yb at 2.81 Å. The shortest Yb–Yb distance is 3.97 Å.", "Formation energy: −1.288 eV per atom, from fcc Yb (space group Fm-3m) and black P (space group Cmce; measured enthalpies usually start from red P or else from white P, which lies higher).", "Magnetism: no moments. No lower state came from starting with parallel spins.", "Band gap (optB88-vdW): none, so it is a metal. The density of states at the Fermi level, averaged over about 0.1 eV, is 1.57 per eV per atom."]}, "run_times": {"this_calculation": ["VASP, optB88-vdW single point, 3 runs (2 atoms, light settings): from 18 s (1,024 k-points) to 37 s (1,024 k-points, spin-polarised) on 16 vCPUs, summing to 74 s.", "The learned potential PET-OMat, finite-difference Hessian to precondition DFT's relaxation, 2 runs (2 atoms): 9 s each on 4 vCPUs (AMD EPYC).", "VASP, optB88-vdW relaxation, 2 runs (2 atoms): 79 s (1,024 k-points, 5 steps) and 86 s (14×14×14 k-mesh, 3 steps) on 16 vCPUs (Intel Xeon).", "VASP, optB88-vdW single point with band energies (2 atoms, 1,024 k-points, bands at 96 k-points): 34 s on 16 vCPUs (Intel Xeon).", "Together these used 74 vCPU-minutes."]}}